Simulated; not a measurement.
{"what": "The passage of one Ru atom through graphene with a divacancy whose 4 rim atoms each carry one H.", "series": ["Metals through graphene with a divacancy whose 4 rim atoms each carry one H (the metal changes)", "Ru through openings in graphene (the opening changes)"], "method": "Plane-wave PAW DFT in our DFT code, with a smooth cutoff about 510 eV, Gaussian smearing of 0.05 eV, a dipole correction and a search for lower electronic states at each minimum and top. Structures, and every value that names no other method, are from r²SCAN+rVV10 on a shifted 2×2 k-mesh, at its own lattice constant. The values of HSE06+rVV10, rev-vdW-DF2, RPBE are single points at those structures, and not their own minima or saddles. HSE06's rVV10 has our DFT code's own fitted damping. RPBE has no dispersion. Each value under energies includes the change that r²SCAN+rVV10 gave on a shifted 4×4 k-mesh. The periodic cell is neutral, with one guest, and the sheet free-standing, with no substrate, metal film or field. Energies are static, with no zero-point or thermal terms, and with collinear spin and no spin–orbit coupling.", "search": "The learned potential PET-MAD-S 1.6 proposed the structures: it dropped the atom on up to ten spots of each face (or of one, where they're alike) and put it at 16 random places in the sheet, all within 2.5 Å of the defect's middle, and relaxed 11 ways through, of which 3 had their minima relaxed in DFT. The minima and tops given here were then relaxed in r²SCAN+rVV10, with every atom free and the cell fixed, the tops by a climbing elastic band. The atom was also dropped into the widest channel in r²SCAN+rVV10 itself. The path is the lowest over all those hops, which may be joined through copies by symmetry. Hops that looked far lower than the highest weren't climbed. No path was tried on which the atom stays behind in place of one of the sheet's, so a lower route may exist.", "lab_check": "The barriers are unchecked, as we found no measured one for a metal's passage through a known opening. Against related measurements, mostly on supported sheets or bulk crystals, r²SCAN+rVV10 missed two of our marks. Taking a top under the free atom's energy plus 0.3 eV as passable, it gave 4 of 5 reported outcomes (3 of them inferred with DFT's help), but not the only one that was blocked, Au at bilayer silica. For K on graphene it gave a binding 46% (0.46 eV) stronger, and a height just over 7% lower, than those on graphite, against marks of 25% and 7%. It met our marks on 6 bond lengths in graphene's holes (1.2% off on average; 4 are EXAFS fits of N-doped carbon powders) and on adatoms' sites and magnetism (5 of 6 right, but not Co's site).", "known_errors": "The search can miss a lower path or minimum. A second one, with other random starts and twice the effort, moved 5 of 58 random cases' barriers by over 0.1 eV: one down by 0.4 eV (53%), and four up by 8 to 14%. Another learned potential led DFT to a barrier over 0.1 eV lower in 2 of 27 (by 4 to 5%), and to such a deeper minimum in 1 of 28 (by 7% of its binding). Cells about twice as large moved 10 barriers by 0.05 eV on average (1.5% of their mean, but 45% of the smallest), and their binding energies by up to 7%, though the cases that depend most on the k-mesh weren't among them. In 4 cases VASP, on the same structures, differed by up to 0.02 eV in the barrier (at most 8%) and up to 0.13 eV in the binding energy (29% of that one).", "definitions": "A minimum counts if the guest has pulled none of the sheet's atoms from its place and lies within 3.3 Å of the defect's axis, or else only where no other was found. A landing is the lowest such one that an atom dropped from that side relaxed into, which can lie within the sheet, or at which the proposed paths stopped at over 0.5 Å from the middle on that side, if the way from there has the same top. A barrier is the path's top over that landing, so it leaves out the energy to get away again afterwards. The binding energy is the free atom's and the empty sheet's, less that of the deepest minimum that counts, which needn't lie on the path. A height is over the sheet's middle plane, as that lies about the atom. The solid metal is hcp Ru.", "empty_sheet": {"cell": "C70H4", "unstrained_lattice_constant_A": 2.455, "faces_are_alike": true, "widest_straight_channel_radius_to_the_nuclei_A": 1.35, "buckling_A": 1.16, "cell_moment_muB": {"r²SCAN+rVV10": 0.0, "HSE06+rVV10": 0.0, "rev-vdW-DF2": 0.0, "RPBE": 0.0}, "work_function_of_the_upper_face_eV": 4.27, "about": "This is the lowest form that was found from starts near the plain cut. One whose atoms have hopped to other sites could be lower.", "largest_move_as_the_opening_relaxed_A": 1.48}, "free_atom_moment_muB": {"r²SCAN+rVV10": 4.0, "HSE06+rVV10": 4.0, "rev-vdW-DF2": 4.0, "RPBE": 4.0}, "outcome": "A trap lies on the path, out of which the atom has to climb about 1.4 eV in r²SCAN+rVV10, more than the barrier from above. In r²SCAN+rVV10 the opening holds the atom 1.9 eV more tightly than the perfect sheet does, so getting away costs more than passing.", "energies": {"barrier_from_above_eV": {"r²SCAN+rVV10": 0.17, "HSE06+rVV10": 0.29, "rev-vdW-DF2": 0.09, "RPBE": 0.08}, "binding_energy_eV": {"r²SCAN+rVV10": 3.32, "HSE06+rVV10": 2.89, "rev-vdW-DF2": 3.91, "RPBE": 2.76}, "top_over_the_free_atom_eV": {"r²SCAN+rVV10": -1.96, "HSE06+rVV10": -1.69, "rev-vdW-DF2": -2.6, "RPBE": -1.6}, "top_over_the_deepest_minimum_eV": {"r²SCAN+rVV10": 1.36, "HSE06+rVV10": 1.2, "rev-vdW-DF2": 1.31, "RPBE": 1.16}, "deepest_minimum_over_the_solid_metal_eV": {"r²SCAN+rVV10": 3.35}, "top_over_the_solid_metal_eV": {"r²SCAN+rVV10": 4.71}, "deepest_minimum_over_an_adatom_on_the_perfect_sheet_eV": {"r²SCAN+rVV10": -1.89, "HSE06+rVV10": -1.53, "rev-vdW-DF2": -2.08, "RPBE": -1.84}, "top_over_an_adatom_on_the_perfect_sheet_eV": {"r²SCAN+rVV10": -0.52, "HSE06+rVV10": -0.33, "rev-vdW-DF2": -0.77, "RPBE": -0.68}}, "agreement": {"barrier_from_above": "The 4 functionals span 0.21 eV (124% of r²SCAN+rVV10's value), and agree on the sign.", "binding_energy": "The 4 functionals span 1.15 eV (35% of r²SCAN+rVV10's value), and agree on the sign.", "top_over_the_free_atom": "The 4 functionals span 1.00 eV (51% of r²SCAN+rVV10's value), and agree on the sign."}, "landing_from_above": {"height_A": 1.43, "nearest_neighbours_A": {"C": [2.06, 2.06, 2.1, 2.1]}, "guest_hirshfeld_moment_muB": 0.0, "guest_bader_charge_e": 0.4, "largest_move_of_a_sheet_atom_A": 0.25, "cell_moment_muB": {"r²SCAN+rVV10": 0.0, "HSE06+rVV10": 0.0, "rev-vdW-DF2": 0.0, "RPBE": 0.0}, "work_function_of_the_upper_face_eV": 3.92}, "deepest_minimum": {"height_A": 0.53, "nearest_neighbours_A": {"H": [1.73, 1.73], "C": [2.06, 2.06, 2.09, 2.09]}, "guest_hirshfeld_moment_muB": 0.0, "guest_bader_charge_e": 0.57, "largest_move_of_a_sheet_atom_A": 0.7, "cell_moment_muB": {"r²SCAN+rVV10": 0.0, "HSE06+rVV10": 0.0, "rev-vdW-DF2": 0.0, "RPBE": 0.0}, "work_function_of_the_upper_face_eV": 4.31}, "top_of_the_path": {"height_A": 1.16, "nearest_neighbours_A": {"H": [1.92, 1.96], "C": [2.02, 2.08, 2.09, 2.12]}, "guest_hirshfeld_moment_muB": 0.0, "guest_bader_charge_e": 0.43, "largest_move_of_a_sheet_atom_A": 0.66, "cell_moment_muB": {"r²SCAN+rVV10": 0.0, "HSE06+rVV10": 0.0, "rev-vdW-DF2": 0.0, "RPBE": 0.0}, "work_function_of_the_upper_face_eV": 4.12, "energy_of_bending_the_sheet_alone_eV": 1.65}, "lower_minimum_with_an_atom_of_the_sheet_out_of_its_place": {"under_the_deepest_that_counts_eV": 0.3, "height_A": 0.65, "from_the_axis_A": 0.32, "nearest_neighbours_A": {"H": [1.58, 1.79], "C": [2.02, 2.08, 2.1, 2.15]}, "sheet_bonds_opened": ["C–H from 1.08 to 2.31 Å"]}, "path": {"about": "From above to below, in r²SCAN+rVV10, without the finer mesh. Energies count from the landing from above, and the images' include the smearing's entropy.", "steps": [{"minimum_eV": 0.0, "height_A": 1.43, "nearest_neighbours_A": {"C": [2.06, 2.06, 2.1, 2.1]}}, {"hop": "a copy of another by symmetry", "top_eV": 0.16, "images_height_A": [1.43, 1.16, 0.94, 0.53, 0.53], "images_eV": [0.0, 0.16, -0.05, -1.19, -1.2], "images_cell_moment_muB": [0, 0, 0, 0, 0]}, {"minimum_eV": -1.2, "height_A": 0.53, "nearest_neighbours_A": {"H": [1.73, 1.73], "C": [2.06, 2.06, 2.09, 2.09]}}, {"hop": "climbed", "top_eV": 0.13, "images_height_A": [0.53, 0.53, 0.0, -0.52, -0.53], "images_eV": [-1.2, -1.1, 0.13, -1.19, -1.2], "images_cell_moment_muB": [0, 0, 0, 0, 0]}, {"minimum_eV": -1.2, "height_A": -0.53, "nearest_neighbours_A": {"H": [1.73, 1.73], "C": [2.06, 2.06, 2.09, 2.09]}}, {"hop": "climbed", "top_eV": 0.16, "images_height_A": [-0.53, -0.53, -0.94, -1.16, -1.43], "images_eV": [-1.2, -1.19, -0.05, 0.16, 0.0], "images_cell_moment_muB": [0, 0, 0, 0, 0]}, {"minimum_eV": 0.0, "height_A": -1.43, "nearest_neighbours_A": {"C": [2.06, 2.06, 2.1, 2.1]}}], "crosses_this_far_from_the_axis_A": 0.0, "higher_paths_tops_eV": [0.77, 0.77, 0.77]}, "structures": {"about": "Cartesian positions in Å, from r²SCAN+rVV10, of the guest and of 24 of the sheet's atoms about its way.", "cell": [[14.728, 0.0, 0.0], [-7.364, 12.755, 0.0], [0.0, 0.0, 14.0]], "empty": ["C -1.83 2.49 0.25", "C -0.61 1.87 0.58", "C 1.84 -3.91 -0.16", "C 0.61 -1.87 -0.58", "C 1.83 -2.49 -0.25", "C 1.92 0.40 0.58", "C 3.07 -0.34 0.25", "C 0.61 2.52 0.52", "C 1.87 1.79 0.52", "C 3.05 -1.76 0.00", "C -4.30 -0.36 -0.16", "C -4.30 -1.78 -0.20", "C -3.08 -2.50 -0.30", "C -3.07 0.34 -0.25", "C -1.92 -0.40 -0.58", "C -3.05 1.76 0.00", "C -0.62 -3.92 -0.30", "C 0.61 -4.62 -0.20", "C -1.87 -1.79 -0.52", "C -0.61 -2.52 -0.52", "H -1.04 0.14 -0.86", "H -0.64 0.83 0.86", "H 1.04 -0.14 0.86", "H 0.64 -0.83 -0.86"], "landing_from_above": ["Ru -0.77 -1.34 1.08", "C -1.82 2.50 0.30", "C -0.60 1.88 0.60", "C 1.83 -3.89 -0.14", "C 0.58 -1.78 -0.47", "C 1.83 -2.47 -0.15", "C 1.93 0.42 0.59", "C 3.07 -0.33 0.29", "C 0.62 2.53 0.53", "C 1.88 1.80 0.53", "C 3.03 -1.76 0.09", "C -4.28 -0.36 -0.13", "C -4.31 -1.79 -0.24", "C -3.11 -2.52 -0.39", "C -3.05 0.35 -0.13", "C -1.83 -0.39 -0.46", "C -3.04 1.75 0.10", "C -0.63 -3.96 -0.39", "C 0.60 -4.63 -0.25", "C -1.89 -1.82 -0.58", "C -0.63 -2.54 -0.58", "H -1.13 0.17 -1.09", "H -0.61 0.82 0.83", "H 1.01 -0.12 0.82", "H 0.71 -0.89 -1.10"], "deepest_minimum": ["Ru -0.14 -0.25 0.34", "C -1.80 2.45 0.13", "C -0.58 1.76 0.45", "C 1.85 -3.91 -0.20", "C 0.64 -1.85 -0.75", "C 1.86 -2.50 -0.34", "C 1.81 0.38 0.44", "C 3.02 -0.34 0.12", "C 0.64 2.52 0.47", "C 1.87 1.81 0.47", "C 3.04 -1.76 -0.09", "C -4.31 -0.35 -0.20", "C -4.31 -1.77 -0.20", "C -3.08 -2.49 -0.28", "C -3.09 0.36 -0.34", "C -1.93 -0.37 -0.75", "C -3.05 1.76 -0.09", "C -0.62 -3.91 -0.28", "C 0.62 -4.61 -0.21", "C -1.87 -1.80 -0.60", "C -0.62 -2.52 -0.60", "H -1.29 0.12 -1.50", "H -0.73 0.96 1.42", "H 1.20 -0.16 1.42", "H 0.76 -1.06 -1.51"], "top_of_the_path": ["Ru -0.47 -1.05 0.83", "C -1.83 2.50 0.30", "C -0.62 1.90 0.65", "C 1.84 -3.89 -0.20", "C 0.62 -1.78 -0.70", "C 1.84 -2.48 -0.25", "C 1.92 0.39 0.70", "C 3.05 -0.35 0.29", "C 0.61 2.53 0.58", "C 1.86 1.79 0.58", "C 3.03 -1.77 0.05", "C -4.28 -0.35 -0.13", "C -4.30 -1.78 -0.21", "C -3.09 -2.51 -0.33", "C -3.05 0.36 -0.17", "C -1.82 -0.36 -0.58", "C -3.05 1.75 0.08", "C -0.62 -3.95 -0.39", "C 0.61 -4.63 -0.28", "C -1.87 -1.80 -0.57", "C -0.62 -2.53 -0.63", "H -1.24 0.18 -1.33", "H -0.67 0.86 0.96", "H 1.18 -0.13 1.35", "H 0.79 -1.02 -1.47"]}, "run_times": ["relaxation with r²SCAN+rVV10 in our DFT code (2 atoms): 4 s on 8 vCPUs (AMD EPYC).", "starting structures, relaxed by the learned potential PET-MAD-S 1.6 (74 atoms): 76 s on 4 vCPUs (AMD EPYC).", "r²SCAN+rVV10 relaxations in our DFT code, with searches for lower electronic states, 24 runs (74 to 75 atoms): 94 to 350 s each on 16 vCPUs (AMD EPYC).", "a search for resting places and paths, by the learned potential PET-MAD-S 1.6 (75 atoms): 1,606 s on 8 vCPUs (Intel Xeon).", "r²SCAN+rVV10 climbing elastic band in our DFT code, with a search for lower electronic states at its top, 8 runs (75 atoms): 396 to 1,445 s each on 16 vCPUs (AMD EPYC, Intel Xeon).", "single points in our DFT code, with searches for lower electronic states, by r²SCAN+rVV10, rev-vdW-DF2, RPBE, 5 runs (1 to 75 atoms): 44 to 448 s each on 16 vCPUs (AMD EPYC).", "HSE06+rVV10 single point in our DFT code, started from r²SCAN+rVV10's, with searches for lower electronic states, 5 runs (1 to 75 atoms): 16 to 48 s each on one H200.", "single points in our DFT code, with searches for lower electronic states, by r²SCAN+rVV10 (74 atoms): 98 s on 16 vCPUs (AMD EPYC).", "r²SCAN+rVV10 relaxation of the solid metal in our DFT code (2 atoms): 12 s on 8 vCPUs (AMD EPYC)."]}